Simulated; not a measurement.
{"formula": "AuCl3", "space_group": "P2_1/c", "property": "relaxed structure and ground state", "method": {"name": "PBE0", "program": "dft", "in_general": "The crystal is relaxed with density functional theory in a plane-wave PAW code, using PBE0, a hybrid functional with a quarter of exact exchange, with spin. DFT starts from a learned potential's guess (PET-MAD or PET-OMat) where that lies near the starting structure, and from the starting structure too where the guess goes far. A few collinear magnetic orders are tried wherever a moment survives, and the relaxation keeps the starting symmetry unless such an order lowers it. All this is at 0 K, for perfectly ordered crystals, without zero-point energy, spin–orbit coupling, a Hubbard U or long-range dispersion forces. Here r²SCAN relaxes each crystal first and searches its magnetic orders. PBE0 then relaxes it again on a coarser k-mesh, and its energy is corrected to the usual mesh by the change that r²SCAN shows between the two. In HSE06, where we tested it, that leaves an error of about 2 meV per atom in an insulator, and up to 20 in a metal. Where both functionals give a crystal no moments and a gap of over 0.15 eV, and r²SCAN shows that the coarser mesh displaces its structure, that is corrected in the same way.", "caveats": ["Here k is in the reciprocal axes of the conventional cell. PBE0 is meant for wide gaps. In our tests, those that it put under 5 eV were 0.5 eV too wide on average, though ZnO's and AgCl's were a little too narrow."]}, "caution": "Some of these results are doubtful; see the notes after them.", "values": {"volume_Å3_per_atom": 33.67, "density_g_per_cm3": 3.74, "formation_energy_eV_per_atom": -0.312, "band_gap_eV": 3.52, "least_direct_gap_eV": 3.61, "magnetic_order": "none"}, "structure": {"cell": {"a": 7.289, "b": 11.764, "c": 6.953, "beta": 115.35}, "sites": [["Au", "4e", 0.044, 0.0836, 0.2193], ["Cl", "4e", 0.1536, 0.6563, 0.1361], ["Cl", "4e", 0.2362, 0.0029, 0.0567], ["Cl", "4e", 0.3204, 0.1622, 0.4768]], "relaxed_in": "PBE0", "starting_structure": "a measured one from the Crystallography Open Database", "before_relaxation": {"space_group": "P2_1/c", "cell": {"a": 6.57, "b": 11.04, "c": 6.44, "beta": 113.3}, "sites": [["Au", "4e", 0.0415, 0.0868, 0.2337], ["Cl", "4e", 0.18, 0.662, 0.105], ["Cl", "4e", 0.258, 0.003, 0.059], ["Cl", "4e", 0.335, 0.169, 0.509]]}}, "measured": ["Measured at an unlisted temperature: a = 6.570 Å, b = 11.040 Å, c = 6.440 Å and β = 113.30° (Clark et al., Acta Crystallographica, 1958; COD 2310075). The relaxed volume is 25.6% larger. In the measured cell, the relaxed fractional coordinates put the farthest atom 0.32 Å from its measured place."], "notes_on_the_results": {"notes": ["Relaxed AuCl₃: space group P2_1/c, 16 atoms in the primitive cell, 33.67 Å³ per atom, 3.74 g/cm³", "Neighbours: Au has 4 Cl at 2.24 to 2.35 Å [AuCl₄ square, angles 85 to 92°]. Cl1 has 1 Au at 2.25 Å. Cl2 has 2 Au at 2.34 and 2.35 Å (95° apart). Cl3 has 1 Au at 2.24 Å. The shortest Au–Au distance is 3.45 Å.", "The strongest bonds, judged by their lengths, form separate Au₂Cl₆ groups, and the shortest contact between those is Au–Cl at 3.81 Å.", "DFT ends in this structure both from the starting structure and from a learned potential's guess. Those two relaxations were in r²SCAN, from whose result PBE0 went on.", "Formation energy: −0.312 eV per atom, from fcc Au (space group Fm-3m) and Cl₂ molecules.", "Magnetism: no moments.", "r²SCAN had relaxed the crystal to 28.00 Å³ per atom.", "Band gap (PBE0): 3.52 eV, indirect, from Γ to a point near k = (0.42, 0.08, −0.5). The least direct gap is 3.61 eV, at Γ. On this structure r²SCAN's gap is 1.75 eV, from the zone-boundary point k = (0.5, 0, 0) to a point near k = (0.42, 0.08, −0.5), and its least direct gap is 1.82 eV. Here k is in the reciprocal axes of the conventional cell. PBE0 is meant for wide gaps. In our tests, those that it put under 5 eV were 0.5 eV too wide on average, though ZnO's and AgCl's were a little too narrow."], "on_the_method": {"caveats": ["Its layers, chains or molecules are all but unbound in this functional, so its volume probably depends on where the relaxation stopped."]}}, "run_times": {"this_calculation": ["r²SCAN single point, 3 runs (16 atoms): from 10 s (12 k-points) to 17 s (24 k-points, spin-polarised) on 4 vCPUs (AMD EPYC), summing to 43 s.", "r²SCAN single point (16 atoms, 90 k-points): 13 s on 16 vCPUs (Intel Xeon).", "r²SCAN relaxation, 4 runs (16 atoms): from 5 s (18 k-points, 4 steps) to 41 s (90 k-points, 2 steps) on 16 vCPUs, summing to 67 s.", "PBE0 relaxation, 2 runs (16 atoms, 12 k-points): 34 s (2 steps) and 3.3 min (11 steps) on 16 vCPUs (Intel Xeon).", "r²SCAN single point with band energies, 2 runs (16 atoms, 18 k-points): 12 s (bands at 27 k-points) and 18 s (bands at 59 k-points) on 16 vCPUs (Intel Xeon).", "r²SCAN single point with band energies (16 atoms, 18 k-points, bands at 11 k-points): 15 s on 4 vCPUs (AMD EPYC).", "PBE0 single point with band energies (16 atoms, 18 k-points, bands at 3 k-points): 17 s on 32 vCPUs (AMD EPYC).", "Together these used 1.7 vCPU-hours."]}}